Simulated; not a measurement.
{"formula": "TbAl3(BO3)4", "space_group": "R32", "property": "lattice thermal conductivity", "of": {"temperature_K": 600}, "method": {"name": "the phonons' Boltzmann equation with three-phonon, four-phonon and isotope scattering, and wave-like tunnelling between branches, on forces from r²SCAN", "program": "Our DFT code, phono3py 4.13 and FourPhonon 1.3, with our own scripts for the force constants", "known_error": "In our test of r²SCAN near 300 K on 44 crystals that are bonded in three dimensions, it lay typically 13% above single crystals' measured values and 50% above polycrystals', and one in ten was off by a factor of 2."}, "notes": ["The conductivity is a mean over directions, for the perfect lattice as it is at 0 K, whether or not that survives to this temperature.", "The force constants were fitted to the forces in 70 randomly displaced supercells, with Born charges found by perturbation theory in our DFT code with r²SCAN.", "The strongest bonds set the cubic forces' share, which says little of a loosely held atom.", "The carriers' medians are weighted by the heat that each mode carries, and that of the free path needn't be the product of the other two. These medians follow whichever modes still carry the heat, so more scattering can raise them.", "Branches are counted from the lowest at each wavevector.", "The phonons' mesh has 375 wavevectors, and a listed mode's share of the heat is that of all its equivalent wavevectors together. The modes nearest Γ also stand for the longer waves that the mesh misses, so their shares, and those of the lowest frequencies, depend on the mesh.", "Tunnelling between branches is in the conductivity, and is left out of the shares of the heat and of the medians.", "The 4f levels of Tb, which scatter phonons and hold heat in a real crystal, are left out.", "An element's sites are numbered in the order in which the structure lists them.", "Wavevectors q are in the reciprocal axes of the conventional cell.", "Our tests of these vibrations against measurement had no crystal with a partly filled 4f shell in the core.", "The remaining notes are on the crystal's structure and ground state.", "Tb is calculated as trivalent, with its 4f electrons held in the core, so their moment and levels are left out. Its PAW file is pslibrary's, regenerated with an added f projector that was set by agreement with VASP.", "Tb's filled 4f level can really lie above the anions' bands, and narrow the gap greatly.", "The gap in r²SCAN is usually too narrow, unless a real 4f level lies inside it."], "structure": {"cell": {"a": 9.291, "c": 7.231}, "sites": [["Tb", "3a", 0, 0, 0], ["Al", "9d", 0.5558, 0, 0], ["B", "3b", 0, 0, 0.5], ["B", "9e", 0.4428, 0, 0.5], ["O", "9e", 0.5912, 0, 0.5], ["O", "9e", 0.8512, 0, 0.5], ["O", "18f", 0.0332, 0.2175, 0.1885]], "relaxed_in": "r²SCAN", "starting_structure": "a measured one from the Crystallography Open Database"}, "values": {"conductivity_W_per_m_K": 5.1, "conductivity_by_axis_W_per_m_K": {"a": 5.2, "b": 5.2, "c": 5.0}, "isotopically_pure_conductivity_W_per_m_K": 5.1, "conductivity_in_100_nm_grains_W_per_m_K": 4.6, "conductivity_by_axis_within_one_100_nm_grain_W_per_m_K": {"a": 4.7, "b": 4.7, "c": 4.3}, "frequency_below_which_heat_is_carried_in_100_nm_grains_cm-1": {"50%": 142, "90%": 380}, "percent_of_heat_by_the_lowest_three_branches_in_100_nm_grains": 40, "lattice_thermal_diffusivity_mm2_per_s": 1.3, "isochoric_heat_capacity_MJ_per_m3_K": 3.8, "heat_carriers": {"median_free_path_nm": 8.3, "median_speed_km_per_s": 3.2, "median_lifetime_ps": 2.3, "percent_of_heat_capacity_that_carries_half_the_heat": 2.6}, "frequency_below_which_heat_is_carried_cm-1": {"50%": 129, "90%": 348}, "percent_of_heat_by_frequency_cm-1": {"0 to 50": 13, "50 to 100": 28, "100 to 150": 17, "150 to 200": 17, "200 to 250": 8, "250 to 300": 5, "300 to 350": 4, "350 to 400": 2, "400 to 450": 2, "450 to 500": 1, "over 500": 5}, "percent_of_heat_by_branch": {"1": 18, "2": 17, "3": 10, "4": 12, "5": 11, "6": 8, "7 to 60": 25}, "modes_that_carry_the_most_heat": [{"branch": 2, "at": "q = (1/5, 0, 0)", "equivalent_wavevectors": 6, "frequency_cm-1": 41, "speed_km_per_s": 4.8, "lifetime_ps": 12, "percent_of_heat": 4.2}, {"branch": 1, "at": "q = (1/5, 0, 0)", "equivalent_wavevectors": 6, "frequency_cm-1": 33, "speed_km_per_s": 3.9, "lifetime_ps": 16, "percent_of_heat": 3.8}, {"branch": 3, "at": "q = (0, 0, 1/5)", "equivalent_wavevectors": 2, "frequency_cm-1": 66, "speed_km_per_s": 5.6, "lifetime_ps": 11, "percent_of_heat": 2.2}, {"branch": 2, "at": "q = (1/5, 0, 1/5)", "equivalent_wavevectors": 6, "frequency_cm-1": 56, "speed_km_per_s": 3.4, "lifetime_ps": 12, "percent_of_heat": 2.0}, {"branch": 2, "at": "q = (0, 0, 1/5)", "equivalent_wavevectors": 2, "frequency_cm-1": 38, "speed_km_per_s": 4.0, "lifetime_ps": 14, "percent_of_heat": 1.5}, {"branch": 3, "at": "q = (0, 1/5, 1/5)", "equivalent_wavevectors": 6, "frequency_cm-1": 85, "speed_km_per_s": 4.9, "lifetime_ps": 4.1, "percent_of_heat": 1.4}, {"branch": 1, "at": "q = (0, 0, 1/5)", "equivalent_wavevectors": 2, "frequency_cm-1": 37, "speed_km_per_s": 3.9, "lifetime_ps": 14, "percent_of_heat": 1.4}, {"branch": 1, "at": "q = (1/5, 0, 1/5)", "equivalent_wavevectors": 6, "frequency_cm-1": 42, "speed_km_per_s": 2.7, "lifetime_ps": 11, "percent_of_heat": 1.3}], "heat_capacity_weighted_anharmonic_linewidth_percent_of_frequency": 2.4, "cubic_forces_at_classical_thermal_displacements_percent_of_harmonic": 16, "four_phonon_percent_of_heat_carrying_phonons_scattering": 15, "tunnelling_percent_of_conductivity": 21}, "ground_state": {"method": "r²SCAN", "program": "our DFT code", "energy_above_hull_meV_per_atom": 0, "magnetic_order_without_4f_moments": "none"}, "notes_on_the_results": {"notes": ["The conductivity would be 15% higher without four-phonon scattering, and unchanged in the relaxation-time approximation.", "Our own correction for the longest sound waves, which phono3py's mesh samples poorly, gives 7% of the conductivity.", "The grains' walls are taken to scatter every phonon. The conductivity in grains includes 1.1 W/(m K) of tunnelling, which was calculated again with the walls' scattering added to the modes' widths. The values by axis within one grain include tunnelling.", "Tunnelling isn't calculated again for the mean values without four-phonon scattering and with one isotope of each element, but is held at 1.1 W/(m K).", "By the fitted force constants, the lowest optical mode at Γ is 69 cm⁻¹, with 45% of its kinetic energy on Tb and 43% on O (21% on O1 and 16% on O3); and the lowest mode of the waves that double the cell, at q = (1/2, 0, 1/2), is 64 cm⁻¹, with 77% of its kinetic energy on Tb and 17% on O (12% on O3). A mode can be low because its atoms are heavy, so these shares needn't show which atom is held most loosely.", "A separate calculation of its harmonic spectrum, by frozen waves, found no imaginary mode at its own wavevectors."]}, "run_times": {"this_property": ["Drawing of randomly displaced supercells: 2 s on 4 vCPUs (AMD EPYC).", "Our DFT code, r²SCAN single point, 12 runs: from 13 s (60 atoms, 6 k-points) to 21 s (60 atoms, 2×2×2 k-mesh) on 4 vCPUs (AMD EPYC), summing to 3.5 min.", "Our DFT code, r²SCAN single point, 62 runs: from 6 s (60 atoms, 12 k-points) to 17 s (100 atoms, 12 k-points) on 16 vCPUs (AMD EPYC), summing to 11 min.", "Our DFT code, r²SCAN DFPT permittivity and Born charges with their ground state (20 atoms, 4×4×4 k-mesh): 46 s on 16 vCPUs (AMD EPYC).", "phono3py and FourPhonon, phonon Boltzmann transport with three-phonon scattering and randomly sampled four-phonon processes, after a fit of force constants to given forces (20 atoms, 375 three-phonon q-points): 6.3 min on 16 vCPUs (AMD EPYC).", "Together these used 5.0 vCPU-hours."]}}